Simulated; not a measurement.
{"formula": "YBiO4", "space_group": "C2/c", "property": "Seebeck coefficient against doping and temperature", "of": {"carriers": "holes"}, "method": {"name": "Boltzmann equation at a constant relaxation time, on r²SCAN's bands with spin–orbit coupling", "program": "The DFT code and BoltzTraP2 26.3.1"}, "notes": ["BoltzTraP2 interpolated the bands from 199 k-points that symmetry leaves distinct, and misses further points near the edges by about 1 meV.", "Each mass is that of one parabolic band with as many holes and the same conductivity or Seebeck coefficient.", "The values without an axis are for grains of all orientations side by side. In so low a symmetry the axes are the conductivity's principal ones, which are found anew at each doping and temperature.", "While one sign of carrier conducts, the coefficient depends on how the relaxation time changes with energy, and not on its length. The second set of values has scattering in proportion to the density of states, which in doped crystals missed measurements by more, nearly always falling short, and sometimes had the wrong sign.", "Doping only moves the Fermi level in the static crystal's bands, which is crude at 10²¹ per cm³. Phonon drag and polarons are left out, and whether the crystal can be so doped or so heated isn't calculated.", "The remaining notes are on the crystal's structure and ground state.", "The gap in r²SCAN is typically 20 to 30% too narrow, by our tests."], "caution": "Some of these results are doubtful; see the notes after them.", "values": {"net_doping_per_cm3": [1e+18, 1e+19, 1e+20, 1e+21], "seebeck_coefficient_microvolt_per_K": {"300 K": [665, 467, 275, 121], "600 K": [775, 577, 380, 196], "900 K": [741, 632, 436, 243]}, "seebeck_coefficient_with_scattering_by_density_of_states_microvolt_per_K": {"300 K": [595, 398, 206, 57], "600 K": [694, 496, 299, 119], "900 K": [-364, 524, 360, 171]}, "seebeck_coefficient_by_axis_microvolt_per_K": {"best conducting": {"300 K": [676, 478, 285, 124], "600 K": [768, 570, 373, 182], "900 K": [737, 615, 418, 223]}, "second": {"300 K": [649, 451, 258, 103], "600 K": [801, 603, 407, 227], "900 K": [771, 656, 459, 265]}, "third": {"300 K": [666, 468, 276, 133], "600 K": [758, 560, 364, 184], "900 K": [711, 631, 435, 246]}}, "conductivity_over_relaxation_time_1e18_per_ohm_m_s": {"300 K": [0.0077, 0.077, 0.76, 7.0], "600 K": [0.0064, 0.064, 0.64, 5.9], "900 K": [0.0054, 0.051, 0.51, 4.8]}, "conductivity_over_relaxation_time_by_axis_1e18_per_ohm_m_s": {"best conducting": {"300 K": [0.01, 0.1, 1.0, 10], "600 K": [0.0087, 0.087, 0.86, 8.0], "900 K": [0.0068, 0.065, 0.65, 6.0]}, "second": {"300 K": [0.0071, 0.07, 0.68, 5.5], "600 K": [0.0055, 0.055, 0.55, 5.4], "900 K": [0.0052, 0.05, 0.5, 4.9]}, "third": {"300 K": [0.0059, 0.059, 0.58, 5.4], "600 K": [0.0051, 0.051, 0.5, 4.4], "900 K": [0.0042, 0.039, 0.38, 3.5]}}, "undoped_seebeck_coefficient_microvolt_per_K": {"900 K": -608}, "undoped_seebeck_coefficient_with_scattering_by_density_of_states_microvolt_per_K": {"900 K": -686}, "undoped_seebeck_coefficient_by_axis_microvolt_per_K": {"best conducting": {"900 K": -629}, "second": {"900 K": -589}, "third": {"900 K": -598}}, "undoped_conductivity_over_relaxation_time_1e18_per_ohm_m_s": {"900 K": 0.0043}, "undoped_conductivity_over_relaxation_time_by_axis_1e18_per_ohm_m_s": {"best conducting": {"900 K": 0.0054}, "second": {"900 K": 0.0039}, "third": {"900 K": 0.0038}}, "undoped_carriers_of_each_sign_per_cm3": {"900 K": 6.7e+16}, "fermi_level_below_the_valence_band_top_eV": {"300 K": [-0.13, -0.07, -0.01, 0.08], "600 K": [-0.33, -0.21, -0.09, 0.04], "900 K": [-0.56, -0.38, -0.2, -0.01]}, "conductivity_mass_in_electron_masses": {"300 K": [3.7, 3.7, 3.7, 4.0], "600 K": [4.4, 4.4, 4.4, 4.8], "900 K": [5.5, 5.5, 5.5, 5.9]}, "seebeck_mass_in_electron_masses": {"300 K": [3.8, 3.8, 3.9, 4.5], "600 K": [4.4, 4.4, 4.5, 4.7], "900 K": [4.6, 4.6, 4.6, 4.6]}, "highest_power_factor_over_relaxation_time_1e10_W_per_m_K2_s": {"300 K": 10, "600 K": 23, "900 K": 28}, "doping_at_that_power_factor_per_cm3": {"300 K": 1e+21, "600 K": 1e+21, "900 K": 1e+21}, "seebeck_coefficient_at_that_power_factor_microvolt_per_K": {"300 K": 121, "600 K": 196, "900 K": 243}, "gap_of_these_bands_eV": 1.26}, "structure": {"cell": {"a": 7.217, "b": 11.112, "c": 5.237, "beta": 131.08}, "sites": [["Y", "4e", 0, 0.1353, 0.25], ["Bi", "4e", 0, 0.6034, 0.25], ["O", "8f", 0.1755, 0.2822, 0.6691], ["O", "8f", 0.2466, 0.4721, 0.2342]], "relaxed_in": "r²SCAN", "starting_structure": "a calculated one from the Open Quantum Materials Database"}, "ground_state": {"method": "r²SCAN", "program": "dft", "energy_above_hull_meV_per_atom": 0, "magnetic_order": "none"}, "notes_on_the_results": {"notes": ["The undoped crystal's own electrons and holes change the coefficient by 10 μV/K or more up to 10¹⁸ per cm³ at 900 K, and the second set's often at heavier doping and lower temperature too. Those values hang on the gap, and on giving electrons and holes the same relaxation time. r²SCAN usually makes a gap too narrow. HSE06 gives these bands a gap of 2.27 eV.", "The bands have a gap of 1.26 eV, against a gap of 1.23 eV without spin–orbit coupling.", "Within 0.3 eV of their top, the valence bands have maxima at the zone-boundary point k = (0, 1, 0) (one valley), at a point near k = (0.52, 0, −0.54) (2 valleys, 0.15 eV lower), at a point near k = (0.33, 0, −0.31) (2 valleys, 0.25 eV lower) and at the zone-boundary point k = (0.5, 0.5, 0) (one valley, 0.29 eV lower). Here k is in the reciprocal axes of the conventional cell. Valleys with a barrier of under 15 meV between them count as one.", "The undoped values hang on the gap, and the coefficient above all on the assumption that electrons and holes have the same relaxation time. At 900 K they hold only for a perfect crystal, since a real one's defects can outnumber so few carriers. At 300 and 600 K the gap is too wide for the sums to give them.", "The highest power factor is sought among the dopings of 10¹⁷ to 10²¹ per cm³ that give the coefficient the carriers' own sign, and leave the Fermi level within 0.5 eV of the gap. At 300, 600 and 900 K it is still rising at one of those limits."], "on_the_method": {"known_error": "In our only tests with gaps over 1 eV in r²SCAN, on three oxides and TiCoSb, whose gaps reach 2.2 eV, it fell short of all 14 measured coefficients, typically by a third."}}, "run_times": {"this_property": ["r²SCAN+SOC single point with band energies, 3 runs (12 atoms, 60 k-points): from 10 s (bands at 40 k-points) to 22 s (bands at 120 k-points) on 16 vCPUs (AMD EPYC), summing to 50 s.", "BoltzTraP2, band interpolation and Boltzmann transport (12 atoms, 12 bands, 199 irreducible k-points): 5 s on 4 vCPUs (AMD EPYC).", "BoltzTraP2, band interpolation and search for valleys (12 atoms, 12 bands, 199 irreducible k-points): 3 s on 4 vCPUs (AMD EPYC).", "Together these used 14 vCPU-minutes."]}}